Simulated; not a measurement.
{"formula": "GeSi2P4", "space_group": "P-42m", "property": "Bader charges", "method": {"name": "r²SCAN, with Bader's analysis of the density", "program": "our DFT code", "known_error": "In our tests on over 100 crystals, our DFT code's and VASP's mean charges of an element differed by 0.01 e in the median, and by about 0.3 e at most, in perchlorates, where our DFT code's match a calculation with all the electrons."}, "notes": ["A Bader charge is not an oxidation state: in a salt it's usually smaller, and in an alloy it also counts how the atoms share the space.", "Our own script averages the atoms' charges, and gives any maximum of the density on a bond between two like atoms of a non-metal or metalloid to those atoms.", "Electrons between the atoms, as in an electride, count as an atom's unless the density has a maximum there."], "caution": "The crystal's structure or ground state is in some doubt; see the notes after the results.", "values": {"mean_charges_e": {"Ge": 0.7, "Si": 1.96, "P": -1.16}, "mean_basin_volumes_Å3": {"Ge": 16.4, "Si": 9.5, "P": 24.9}}, "structure": {"cell": {"a": 5.097, "c": 5.192}, "sites": [["Ge", "1a", 0, 0, 0], ["Si", "2f", 0.5, 0, 0.5], ["P", "4n", 0.2785, 0.2785, 0.2343]], "relaxed_in": "r²SCAN", "starting_structure": "a calculated one from the Alexandria database"}, "ground_state": {"method": "r²SCAN", "program": "our DFT code", "energy_above_hull_meV_per_atom": 51, "magnetic_order": "none"}, "notes_on_the_results": {"notes": ["The remaining notes are on the crystal's structure and ground state.", "The ground state's bands, in r²SCAN, touch or overlap only slightly, and that functional can close a real gap."]}, "run_times": {"this_property": ["Our DFT code, r²SCAN single point with Bader charges (7 atoms, 640 k-points): 18 s on 4 vCPUs (AMD EPYC)."]}}